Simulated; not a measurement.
{"formula": "Ca2SnBi2", "space_group": "P6_3/mmc", "property": "orbital make-up of the electronic states", "method": {"name": "r²SCAN+rVV10, with Löwdin's projections of the states", "program": "our DFT code", "known_error": "In our tests on 61 crystals, our DFT code and VASP agreed within 0.05 eV on a centre and 1 point on a share nine times in ten, but another choice of orbitals often changes a share by 10 to 60% of itself, and typically moves a centre by 0.1 eV, or by 0.3 for an early metal's d and 0.7 for a metal's p."}, "notes": ["Our DFT code projects the states on free atoms' orbitals, made orthogonal by Löwdin's method, and our own script averages over energy, so counts and shares are approximate.", "A shell's centre is the mean energy of the middle 80% of its filled states, over all its element's atoms, and its marks are the means around their 10% and 90% points. Its count includes its share of the bonds, so a formally empty shell has one too.", "Energies are from the Fermi level, and states are counted down to −17 eV. A shell may have gaps between its marks, so its centre is a mean and needn't be a level. Weight in a distant band can pull a mark far out, and the centre too.", "Densities of states are of both spins, and are converged to about 5%, except beside narrow peaks and in dips. Those at the Fermi level are averaged over about 0.1 eV, so beside a steep edge they take in its tail.", "The rest of the states lies in shells that aren't named, such as most elements' outer s, or in no orbital, as between the atoms. Most metals' empty p shells aren't projected on, so their neighbours' counts and shares take in part of that weight.", "The empty d shell of Ca is projected on for the shares, and not for the counts.", "The d shell of Ca is wide enough to take in part of the neighbours' states, so its weight at the Fermi level can be too high.", "These states are calculated without spin–orbit coupling, which would split Bi 6p and Sn 5p."], "structure": {"cell": {"a": 5.163, "c": 13.856}, "sites": [["Ca", "4f", "1/3", "2/3", 0.6], ["Sn", "2b", 0, 0, 0.25], ["Bi", "2a", 0, 0, 0], ["Bi", "2c", "1/3", "2/3", 0.25]], "relaxed_in": "r²SCAN+rVV10", "starting_structure": "a calculated one from the Alexandria database"}, "values": {"filled_shells": {"Sn 5s": {"electrons_per_atom": 1.7, "centre_eV": -7.06, "lower_mark_eV": -10.6, "upper_mark_eV": -1.6}, "Sn 5p": {"electrons_per_atom": 2.7, "centre_eV": null, "lower_mark_eV": null, "upper_mark_eV": -0.9}, "Bi 6s": {"electrons_per_atom": 1.8, "centre_eV": -10.88, "lower_mark_eV": -11.9, "upper_mark_eV": -6.6}, "Bi 6p": {"electrons_per_atom": 4.2, "centre_eV": -2.28, "lower_mark_eV": -5.0, "upper_mark_eV": -0.8}}, "states_at_the_fermi_level_per_eV_per_atom": 0.19, "mean_states_per_eV_per_atom_in_ranges_from_the_fermi_level": {"−1.5 to 0 eV": 0.49, "−0.3 to 0 eV": 0.16, "0 to 0.3 eV": 0.36, "0 to 1.5 eV": 0.4}, "shares_at_the_fermi_level_percent": {"Bi 6p": 32, "Sn 5p": 31, "Ca 3d": 23, "Bi 6s": 4, "Sn 5s": 4, "the rest": 7}, "states_at_the_fermi_level_per_eV_per_atom_of_its_element": {"Ca 3d": 0.11, "Sn 5s": 0.035, "Sn 5p": 0.29, "Bi 6s": 0.018, "Bi 6p": 0.15}}, "ground_state": {"method": "r²SCAN+rVV10", "program": "our DFT code", "energy_above_hull_meV_per_atom": 104, "magnetic_order": "none"}, "notes_on_the_results": {"notes": ["Part of Sn 5p lies far down, among the s bands, which pull its lower mark down to −8.9 eV, and can pull its centre too, which comes out at −3.26 eV, so neither is given as a value.", "Within 1.5 eV of the Fermi level the density of states, per eV and atom and averaged over about 0.1 eV, is highest (1.23) at the lower end of that range. Within 1.5 eV of the Fermi level it is lowest (0.16) at −0.10 eV.", "The remaining notes are on the crystal's structure and ground state.", "Spin–orbit coupling takes the ground state's density of states at the Fermi level from 0.19 to 0.14 per eV per atom."]}, "run_times": {"this_property": ["Our DFT code, r²SCAN+rVV10 single point with density of states, 2 runs (10 atoms, 192 k-points, 1,125-point k-mesh for the density of states): 17 to 28 s each on 16 vCPUs.", "Of these, the runs added for the analysis of the shells (methods run: r²SCAN+rVV10) used 4.5 vCPU-minutes.", "Of these, the runs added for the analysis of the Fermi level (methods run: r²SCAN+rVV10) used 7.5 vCPU-minutes.", "A calculation may also rest on runs that weren't added for it."]}}